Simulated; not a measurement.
{"material": "amorphous Ge₀.₇Er₀.₃O₁.₈₅ on GaN", "family": "amorphous insulators on GaN and silicon carbide", "design": {"channel": "GaN", "host": "Ge", "guest": "Er", "share": 0.3, "nitrogen": 0}, "what": "one periodic stack of amorphous Ge₀.₇Er₀.₃O₁.₈₅ and GaN(0001), with two interfaces", "formula": "Er12Ga120Ge28H18N120O83", "method": "Quenched from the melt with the learned potential PET-MAD, and partly relaxed in r²SCAN (our DFT code) with the channel's inner planes held. The barriers use this stack's line-up, HSE06 edges for the channel, and dielectric-dependent PBE0 edges for the vibrating glass. The channel is two mirrored halves, whose backs are capped with hydrogen and face each other across a gap.", "check_against_measurements": {"summary": "Barriers for holes were compared with 18 photoemission values from three groups, mostly of simple oxides on GaN. A change of insulator within one group's values was 0.63 eV off, against 1.03 eV for predicting no change, but among the metal oxides alone it was hardly better than predicting no change. Barriers for electrons failed the same check (1.6 eV off, no better than no change), and oxynitrides, the interface's own dipole and the other properties are unchecked.", "properties": {"barrier for holes": {"bar": "missed, with an error in a change of 0.63 eV, where 0.5 was allowed and predicting no change gives 1.03", "least_change_taken_as_resolved": "0.65 eV"}}, "failed": {"barrier for electrons": "an error in a change of 1.63 eV, against a bar of 0.50 and 1.60 for predicting no change"}}, "known_limit": "Against 12 measured cases on GaN and SiC, ten of this method's conduction edges were within about 0.8 eV, as often high as low. MgO's was about 3 eV too low, and that of an oxide of Al and Ti 1.5 eV too high. So a change in the barrier for electrons between insulators was no better than predicting none. Where our DFT code holds a lanthanide's 4f shell in the core, it uses pslibrary's PAW files with an added f projector. That projector was set by agreement with VASP, so a repeat in VASP isn't wholly independent.", "caveats": ["The learned potential treated Er as Y. DFT has Er with its 4f shell in the core, so the edges leave out any 4f levels.", "By our own rule, a cell is partly crystallised if its cations' strongest Bragg peak is over half a perfect crystal's. Glassy ones have 0.15 to 0.4 of it, and some lie between.", "The hybrid's gaps of these glasses can miss those of real films by about 2 eV either way. Silica's is 9.9 eV against a measured 8.9 (Afanas'ev and Stesmans, 2000), and MgO's barriers on GaN are 2.3 eV for holes and 0.1 for electrons, against a measured 1.2 and 2.8 (Supardan and colleagues, 2019)."], "quench_ps": 13.8, "partly_crystallised": false, "strongest_bragg_peak_of_the_cations": 0.202, "barriers_ev": {"electrons": 0.782, "holes": 1.944}, "r2scan_gap_at_one_k_point_ev": 2.33, "largest_force_left_ev_angstrom": 0.132, "structure_from_learned_potential": {"lattice_angstrom": [[9.567, 5.524, 0.0], [-9.567, 5.524, 0.0], [0.0, 0.0, 48.185]], "sites_fractional": [["Ga", 0.0022, 0.4981, 0.5817], ["Ga", 0.1643, 0.8339, 0.5795], ["Ga", 0.9964, 0.9922, 0.5814], ["Ga", 0.1627, 0.3303, 0.5832], ["Ga", 0.3297, 0.666, 0.5832], ["Ga", 0.3304, 0.1684, 0.5809], ["Ga", 0.506, 0.5057, 0.5831], ["Ga", 0.6671, 0.8349, 0.5835], ["Ga", 0.4926, 0.9981, 0.5845], ["Ga", 0.6654, 0.3317, 0.5807], ["Ga", 0.8317, 0.6622, 0.5802], ["Ga", 0.8325, 0.1642, 0.5842], ["N", 0.1665, 0.6671, 0.5686], ["N", 0.3321, 0.0021, 0.568], ["N", 0.1613, 0.1643, 0.5691], ["N", 0.3343, 0.4992, 0.5704], ["N", 0.4968, 0.8331, 0.5703], ["N", 0.4992, 0.3361, 0.5692], ["N", 0.6682, 0.6696, 0.5685], ["N", 0.8323, 0.9999, 0.5692], ["N", 0.663, 0.1619, 0.5703], ["N", 0.8345, 0.4965, 0.5681], ["N", 0.9964, 0.8281, 0.567], ["N", 0.9977, 0.3291, 0.5687], ["Ga", 0.1669, 0.6664, 0.5282], ["Ga", 0.3342, 0.0006, 0.5281], ["Ga", 0.1655, 0.1666, 0.5285], ["Ga", 0.3336, 0.4998, 0.5292], ["Ga", 0.4996, 0.8336, 0.5294], ["Ga", 0.5, 0.3342, 0.5284], ["Ga", 0.6667, 0.6675, 0.5283], ["Ga", 0.8329, 0.0002, 0.5289], ["Ga", 0.6663, 0.1651, 0.5292], ["Ga", 0.834, 0.4996, 0.528], ["Ga", 0.9994, 0.8329, 0.5274], ["Ga", 0.9994, 0.332, 0.5286], ["N", 0.0, 0.5, 0.5151], ["N", 0.1667, 0.8333, 0.5151], ["N", 0.0, 0.0, 0.5151], ["N", 0.1667, 0.3333, 0.5151], ["N", 0.3333, 0.6667, 0.5151], ["N", 0.3333, 0.1667, 0.5151], ["N", 0.5, 0.5, 0.5151], ["N", 0.6667, 0.8333, 0.5151], ["N", 0.5, 0.0, 0.5151], ["N", 0.6667, 0.3333, 0.5151], ["N", 0.8333, 0.6667, 0.5151], ["N", 0.8333, 0.1667, 0.5151], ["Ga", 0.0, 0.5, 0.4745], ["Ga", 0.1667, 0.8333, 0.4745], ["Ga", 0.0, 0.0, 0.4745], ["Ga", 0.1667, 0.3333, 0.4745], ["Ga", 0.3333, 0.6667, 0.4745], ["Ga", 0.3333, 0.1667, 0.4745], ["Ga", 0.5, 0.5, 0.4745], ["Ga", 0.6667, 0.8333, 0.4745], ["Ga", 0.5, 0.0, 0.4745], ["Ga", 0.6667, 0.3333, 0.4745], ["Ga", 0.8333, 0.6667, 0.4745], ["Ga", 0.8333, 0.1667, 0.4745], ["N", 0.1667, 0.6667, 0.4612], ["N", 0.3333, 1.0, 0.4612], ["N", 0.1667, 0.1667, 0.4612], ["N", 0.3333, 0.5, 0.4612], ["N", 0.5, 0.8333, 0.4612], ["N", 0.5, 0.3333, 0.4612], ["N", 0.6667, 0.6667, 0.4612], ["N", 0.8333, 1.0, 0.4612], ["N", 0.6667, 0.1667, 0.4612], ["N", 0.8333, 0.5, 0.4612], ["N", 0.0, 0.8333, 0.4612], ["N", 1.0, 0.3333, 0.4612], ["Ga", 0.1667, 0.6667, 0.4206], ["Ga", 0.3333, 1.0, 0.4206], ["Ga", 0.1667, 0.1667, 0.4206], ["Ga", 0.3333, 0.5, 0.4206], ["Ga", 0.5, 0.8333, 0.4206], ["Ga", 0.5, 0.3333, 0.4206], ["Ga", 0.6667, 0.6667, 0.4206], ["Ga", 0.8333, 1.0, 0.4206], ["Ga", 0.6667, 0.1667, 0.4206], ["Ga", 0.8333, 0.5, 0.4206], ["Ga", 0.0, 0.8333, 0.4206], ["Ga", 1.0, 0.3333, 0.4206], ["N", 0.0, 0.5, 0.4073], ["N", 0.1667, 0.8333, 0.4073], ["N", 0.0, 0.0, 0.4073], ["N", 0.1667, 0.3333, 0.4073], ["N", 0.3333, 0.6667, 0.4073], ["N", 0.3333, 0.1667, 0.4073], ["N", 0.5, 0.5, 0.4073], ["N", 0.6667, 0.8333, 0.4073], ["N", 0.5, 0.0, 0.4073], ["N", 0.6667, 0.3333, 0.4073], ["N", 0.8333, 0.6667, 0.4073], ["N", 0.8333, 0.1667, 0.4073], ["Ga", 0.0, 0.5, 0.3667], ["Ga", 0.1667, 0.8333, 0.3667], ["Ga", 0.0, 0.0, 0.3667], ["Ga", 0.1667, 0.3333, 0.3667], ["Ga", 0.3333, 0.6667, 0.3667], ["Ga", 0.3333, 0.1667, 0.3667], ["Ga", 0.5, 0.5, 0.3667], ["Ga", 0.6667, 0.8333, 0.3667], ["Ga", 0.5, 0.0, 0.3667], ["Ga", 0.6667, 0.3333, 0.3667], ["Ga", 0.8333, 0.6667, 0.3667], ["Ga", 0.8333, 0.1667, 0.3667], ["N", 0.1667, 0.6667, 0.3534], ["N", 0.3333, 1.0, 0.3534], ["N", 0.1667, 0.1667, 0.3534], ["N", 0.3333, 0.5, 0.3534], ["N", 0.5, 0.8333, 0.3534], ["N", 0.5, 0.3333, 0.3534], ["N", 0.6667, 0.6667, 0.3534], ["N", 0.8333, 1.0, 0.3534], ["N", 0.6667, 0.1667, 0.3534], ["N", 0.8333, 0.5, 0.3534], ["N", 0.0, 0.8333, 0.3534], ["N", 1.0, 0.3333, 0.3534], ["H", 0.3333, 1.0, 0.3322], ["H", 0.1667, 0.1667, 0.3322], ["H", 0.3333, 0.5, 0.3322], ["H", 0.5, 0.8333, 0.3322], ["H", 0.6667, 0.6667, 0.3322], ["H", 0.6667, 0.1667, 0.3322], ["H", 0.8333, 0.5, 0.3322], ["H", 0.0, 0.8333, 0.3322], ["H", 1.0, 0.3333, 0.3322], ["Ga", 0.9939, 0.5015, 0.0003], ["Ga", 0.1617, 0.8295, 0.001], ["Ga", 0.0017, 0.0033, 0.0009], ["Ga", 0.172, 0.3429, 0.0009], ["Ga", 0.3264, 0.6714, 0.9996], ["Ga", 0.3283, 0.1652, 0.9999], ["Ga", 0.4947, 0.5028, 0.9962], ["Ga", 0.663, 0.8397, 0.9985], ["Ga", 0.4954, 0.0032, 0.0005], ["Ga", 0.6633, 0.3322, 0.002], ["Ga", 0.8324, 0.672, 0.0014], ["Ga", 0.8258, 0.1657, 0.9973], ["N", 0.1594, 0.6655, 0.0148], ["N", 0.3273, 0.9986, 0.0135], ["N", 0.1665, 0.1717, 0.0133], ["N", 0.3385, 0.5116, 0.0141], ["N", 0.4971, 0.8371, 0.0127], ["N", 0.4931, 0.3347, 0.0122], ["N", 0.662, 0.6707, 0.012], ["N", 0.8335, 0.0032, 0.0125], ["N", 0.6631, 0.167, 0.0142], ["N", 0.8285, 0.5023, 0.0141], ["N", 0.9986, 0.8352, 0.0142], ["N", 0.9965, 0.3327, 0.0115], ["Ga", 0.1661, 0.6664, 0.0543], ["Ga", 0.3329, 0.9997, 0.0539], ["Ga", 0.167, 0.1674, 0.0538], ["Ga", 0.3355, 0.5024, 0.0538], ["Ga", 0.4998, 0.8335, 0.0533], ["Ga", 0.4987, 0.3343, 0.0532], ["Ga", 0.6649, 0.6669, 0.0529], ["Ga", 0.833, 0.0005, 0.0531], ["Ga", 0.6667, 0.1665, 0.054], ["Ga", 0.8332, 0.5006, 0.0542], ["Ga", 0.9999, 0.8333, 0.0543], ["Ga", 0.999, 0.3326, 0.0529], ["N", 0.0, 0.5, 0.0672], ["N", 0.1667, 0.8333, 0.0672], ["N", 0.0, 0.0, 0.0672], ["N", 0.1667, 0.3333, 0.0672], ["N", 0.3333, 0.6667, 0.0672], ["N", 0.3333, 0.1667, 0.0672], ["N", 0.5, 0.5, 0.0672], ["N", 0.6667, 0.8333, 0.0672], ["N", 0.5, 0.0, 0.0672], ["N", 0.6667, 0.3333, 0.0672], ["N", 0.8333, 0.6667, 0.0672], ["N", 0.8333, 0.1667, 0.0672], ["Ga", 0.0, 0.5, 0.1078], ["Ga", 0.1667, 0.8333, 0.1078], ["Ga", 0.0, 0.0, 0.1078], ["Ga", 0.1667, 0.3333, 0.1078], ["Ga", 0.3333, 0.6667, 0.1078], ["Ga", 0.3333, 0.1667, 0.1078], ["Ga", 0.5, 0.5, 0.1078], ["Ga", 0.6667, 0.8333, 0.1078], ["Ga", 0.5, 0.0, 0.1078], ["Ga", 0.6667, 0.3333, 0.1078], ["Ga", 0.8333, 0.6667, 0.1078], ["Ga", 0.8333, 0.1667, 0.1078], ["N", 0.1667, 0.6667, 0.1211], ["N", 0.3333, 1.0, 0.1211], ["N", 0.1667, 0.1667, 0.1211], ["N", 0.3333, 0.5, 0.1211], ["N", 0.5, 0.8333, 0.1211], ["N", 0.5, 0.3333, 0.1211], ["N", 0.6667, 0.6667, 0.1211], ["N", 0.8333, 1.0, 0.1211], ["N", 0.6667, 0.1667, 0.1211], ["N", 0.8333, 0.5, 0.1211], ["N", 0.0, 0.8333, 0.1211], ["N", 1.0, 0.3333, 0.1211], ["Ga", 0.1667, 0.6667, 0.1617], ["Ga", 0.3333, 1.0, 0.1617], ["Ga", 0.1667, 0.1667, 0.1617], ["Ga", 0.3333, 0.5, 0.1617], ["Ga", 0.5, 0.8333, 0.1617], ["Ga", 0.5, 0.3333, 0.1617], ["Ga", 0.6667, 0.6667, 0.1617], ["Ga", 0.8333, 1.0, 0.1617], ["Ga", 0.6667, 0.1667, 0.1617], ["Ga", 0.8333, 0.5, 0.1617], ["Ga", 0.0, 0.8333, 0.1617], ["Ga", 1.0, 0.3333, 0.1617], ["N", 0.0, 0.5, 0.175], ["N", 0.1667, 0.8333, 0.175], ["N", 0.0, 0.0, 0.175], ["N", 0.1667, 0.3333, 0.175], ["N", 0.3333, 0.6667, 0.175], ["N", 0.3333, 0.1667, 0.175], ["N", 0.5, 0.5, 0.175], ["N", 0.6667, 0.8333, 0.175], ["N", 0.5, 0.0, 0.175], ["N", 0.6667, 0.3333, 0.175], ["N", 0.8333, 0.6667, 0.175], ["N", 0.8333, 0.1667, 0.175], ["Ga", 0.0, 0.5, 0.2156], ["Ga", 0.1667, 0.8333, 0.2156], ["Ga", 0.0, 0.0, 0.2156], ["Ga", 0.1667, 0.3333, 0.2156], ["Ga", 0.3333, 0.6667, 0.2156], ["Ga", 0.3333, 0.1667, 0.2156], ["Ga", 0.5, 0.5, 0.2156], ["Ga", 0.6667, 0.8333, 0.2156], ["Ga", 0.5, 0.0, 0.2156], ["Ga", 0.6667, 0.3333, 0.2156], ["Ga", 0.8333, 0.6667, 0.2156], ["Ga", 0.8333, 0.1667, 0.2156], ["N", 0.1667, 0.6667, 0.2289], ["N", 0.3333, 1.0, 0.2289], ["N", 0.1667, 0.1667, 0.2289], ["N", 0.3333, 0.5, 0.2289], ["N", 0.5, 0.8333, 0.2289], ["N", 0.5, 0.3333, 0.2289], ["N", 0.6667, 0.6667, 0.2289], ["N", 0.8333, 1.0, 0.2289], ["N", 0.6667, 0.1667, 0.2289], ["N", 0.8333, 0.5, 0.2289], ["N", 0.0, 0.8333, 0.2289], ["N", 1.0, 0.3333, 0.2289], ["H", 0.3333, 1.0, 0.2501], ["H", 0.1667, 0.1667, 0.2501], ["H", 0.3333, 0.5, 0.2501], ["H", 0.5, 0.8333, 0.2501], ["H", 0.6667, 0.6667, 0.2501], ["H", 0.6667, 0.1667, 0.2501], ["H", 0.8333, 0.5, 0.2501], ["H", 0.0, 0.8333, 0.2501], ["H", 1.0, 0.3333, 0.2501], ["O", 0.866, 0.3375, 0.9083], ["O", 0.6628, 0.7075, 0.9046], ["O", 0.8065, 0.8628, 0.8109], ["Ge", 0.3164, 0.6615, 0.8526], ["Er", 0.5105, 0.4568, 0.8976], ["Ge", 0.4553, 0.1314, 0.9362], ["O", 0.5197, 0.0117, 0.7228], ["O", 0.6566, 0.4841, 0.7247], ["Ge", 0.2434, 0.1464, 0.7329], ["O", 0.1404, 0.2888, 0.8055], ["O", 0.0087, 0.2774, 0.7522], ["O", 0.0437, 0.9256, 0.9143], ["Er", 0.5719, 0.3158, 0.6967], ["Er", 0.1458, 0.8693, 0.8809], ["O", 0.3423, 0.6813, 0.8167], ["O", 0.3539, 0.2076, 0.8132], ["O", 0.165, 0.3349, 0.6218], ["Ge", 0.9162, 0.5385, 0.794], ["O", 0.5626, 0.3594, 0.8568], ["O", 0.1383, 0.8147, 0.9612], ["O", 0.3127, 0.3233, 0.8611], ["O", 0.5961, 0.1236, 0.9179], ["O", 0.4455, 0.9882, 0.6221], ["O", 0.0573, 0.7575, 0.6632], ["Ge", 0.185, 0.358, 0.8751], ["O", 0.8594, 0.2121, 0.8037], ["O", 0.4951, 0.0199, 0.9619], ["Er", 0.8342, 0.8559, 0.9345], ["Er", 0.8439, 0.9978, 0.6488], ["Er", 0.8371, 0.3335, 0.6466], ["O", 0.6591, 0.8388, 0.6211], ["O", 0.3144, 0.1589, 0.6191], ["O", 0.3427, 0.8344, 0.7671], ["Ge", 0.1388, 0.6511, 0.9454], ["O", 0.3105, 0.1192, 0.9613], ["O", 0.7806, 0.1514, 0.9608], ["Ge", 0.887, 0.5013, 0.9026], ["Ge", 0.7247, 0.3625, 0.8469], ["Er", 0.0504, 0.6194, 0.6934], ["O", 0.2494, 0.988, 0.7322], ["O", 0.173, 0.5433, 0.9216], ["O", 0.021, 0.9849, 0.9633], ["Ge", 0.0142, 0.32, 0.7883], ["Ge", 0.4459, 0.814, 0.7924], ["Er", 0.264, 0.262, 0.6578], ["O", 0.0542, 0.065, 0.729], ["O", 0.1733, 0.4901, 0.8577], ["O", 0.0528, 0.1027, 0.6702], ["O", 0.9913, 0.5214, 0.9627], ["O", 0.5144, 0.8657, 0.9154], ["O", 0.3121, 0.647, 0.622], ["O", 0.7375, 0.5089, 0.9154], ["O", 0.5562, 0.5421, 0.6215], ["Ge", 0.1707, 0.4844, 0.6395], ["Ge", 0.9629, 0.7926, 0.6367], ["O", 0.6656, 0.3422, 0.9638], ["O", 0.8218, 0.0911, 0.7081], ["Ge", 0.1953, 0.413, 0.9367], ["O", 0.8735, 0.5215, 0.7589], ["O", 0.3392, 0.2476, 0.7057], ["O", 0.8545, 0.5022, 0.8666], ["O", 0.671, 0.8728, 0.9601], ["Ge", 0.2051, 0.1798, 0.7951], ["Ge", 0.5729, 0.7864, 0.8913], ["O", 0.8402, 0.6408, 0.6188], ["Ge", 0.7309, 0.8257, 0.7763], ["Ge", 0.9167, 0.2123, 0.9119], ["Ge", 0.6442, 0.0352, 0.6968], ["Er", 0.4983, 0.6949, 0.6483], ["O", 0.4417, 0.6384, 0.8725], ["O", 0.0189, 0.8906, 0.8497], ["O", 0.2506, 0.7544, 0.711], ["O", 0.8651, 0.8193, 0.6642], ["O", 0.9458, 0.7159, 0.717], ["O", 0.3007, 0.9841, 0.9191], ["Ge", 0.6902, 0.4994, 0.9512], ["Ge", 0.8079, 0.6116, 0.739], ["O", 0.2972, 0.6978, 0.9635], ["O", 0.8211, 0.6702, 0.9622], ["O", 0.1504, 0.8588, 0.6175], ["O", 0.3083, 0.4951, 0.6625], ["O", 0.6758, 0.3489, 0.6189], ["O", 0.0482, 0.492, 0.7947], ["Ge", 0.1578, 0.9699, 0.9437], ["O", 0.0123, 0.2233, 0.88], ["O", 0.6755, 0.1915, 0.6811], ["O", 0.6838, 0.191, 0.8535], ["O", 0.9648, 0.941, 0.6183], ["O", 0.2834, 0.3971, 0.907], ["O", 0.5504, 0.7505, 0.7768], ["O", 0.8036, 0.9899, 0.7609], ["O", 0.5399, 0.5111, 0.9575], ["Ge", 0.3432, 0.8922, 0.7329], ["O", 0.036, 0.6624, 0.9118], ["O", 0.7641, 0.474, 0.6669], ["O", 0.8326, 0.1617, 0.6226], ["O", 0.0469, 0.4495, 0.6684], ["O", 0.2858, 0.241, 0.7632], ["O", 0.3435, 0.0702, 0.8641], ["Er", 0.0585, 0.9275, 0.6905], ["O", 0.0386, 0.2531, 0.9379], ["Ge", 0.9232, 0.1098, 0.7373], ["Ge", 0.3039, 0.0043, 0.6335], ["Er", 0.7456, 0.0451, 0.8296], ["O", 0.2736, 0.0344, 0.6674], ["O", 0.7917, 0.0342, 0.915], ["Ge", 0.6505, 0.4695, 0.6393], ["O", 0.5526, 0.9654, 0.81], ["O", 0.7858, 0.7175, 0.7633], ["O", 0.3018, 0.7976, 0.8675], ["O", 0.264, 0.3965, 0.967], ["O", 0.7642, 0.4243, 0.8131], ["O", 0.6169, 0.8979, 0.6752], ["O", 0.4706, 0.2778, 0.9185], ["Er", 0.504, 0.0133, 0.8791], ["Ge", 0.3863, 0.2252, 0.8482], ["O", 0.0232, 0.4843, 0.6191], ["Ge", 0.6413, 0.0104, 0.9416], ["Ge", 0.971, 0.8596, 0.8156], ["O", 0.0814, 0.0013, 0.7935], ["O", 0.4998, 0.3688, 0.6607], ["O", 0.9783, 0.7099, 0.806], ["O", 0.6311, 0.9142, 0.8654]]}, "structure_after_r2scan": {"lattice_angstrom": [[9.567, 5.524, 0.0], [-9.567, 5.524, 0.0], [0.0, 0.0, 48.185]], "sites_fractional": [["Ga", 0.0026, 0.4973, 0.582], ["Ga", 0.1643, 0.8336, 0.5795], ["Ga", 0.9962, 0.9916, 0.5813], ["Ga", 0.1631, 0.3292, 0.5833], ["Ga", 0.3308, 0.6654, 0.5836], ["Ga", 0.3299, 0.1679, 0.581], ["Ga", 0.5066, 0.5045, 0.5835], ["Ga", 0.6668, 0.8338, 0.5836], ["Ga", 0.4924, 0.9979, 0.5846], ["Ga", 0.6663, 0.3306, 0.5806], ["Ga", 0.833, 0.6619, 0.5805], ["Ga", 0.8331, 0.1639, 0.5844], ["N", 0.1673, 0.6667, 0.569], ["N", 0.3321, 0.0019, 0.5681], ["N", 0.1613, 0.1636, 0.5691], ["N", 0.335, 0.4986, 0.5706], ["N", 0.4969, 0.833, 0.5705], ["N", 0.4997, 0.3353, 0.5694], ["N", 0.6685, 0.6683, 0.5689], ["N", 0.832, 0.9991, 0.5694], ["N", 0.6634, 0.1609, 0.5703], ["N", 0.835, 0.4958, 0.5682], ["N", 0.9966, 0.828, 0.567], ["N", 0.9985, 0.3286, 0.5688], ["Ga", 0.167, 0.6663, 0.5284], ["Ga", 0.3342, 0.0006, 0.5281], ["Ga", 0.1655, 0.1665, 0.5285], ["Ga", 0.3337, 0.4998, 0.5293], ["Ga", 0.4995, 0.8336, 0.5295], ["Ga", 0.5, 0.3343, 0.5285], ["Ga", 0.6668, 0.6674, 0.5285], ["Ga", 0.8328, 0.0002, 0.529], ["Ga", 0.6663, 0.1649, 0.5292], ["Ga", 0.8343, 0.4997, 0.5281], ["Ga", 0.9993, 0.8328, 0.5274], ["Ga", 0.9994, 0.3319, 0.5287], ["N", 0.0, 0.5, 0.5151], ["N", 0.1667, 0.8333, 0.5151], ["N", 0.0, 0.0, 0.5151], ["N", 0.1667, 0.3333, 0.5151], ["N", 0.3333, 0.6667, 0.5151], ["N", 0.3333, 0.1667, 0.5151], ["N", 0.5, 0.5, 0.5151], ["N", 0.6667, 0.8333, 0.5151], ["N", 0.5, 0.0, 0.5151], ["N", 0.6667, 0.3333, 0.5151], ["N", 0.8333, 0.6667, 0.5151], ["N", 0.8333, 0.1667, 0.5151], ["Ga", 0.0, 0.5, 0.4745], ["Ga", 0.1667, 0.8333, 0.4745], ["Ga", 0.0, 0.0, 0.4745], ["Ga", 0.1667, 0.3333, 0.4745], ["Ga", 0.3333, 0.6667, 0.4745], ["Ga", 0.3333, 0.1667, 0.4745], ["Ga", 0.5, 0.5, 0.4745], ["Ga", 0.6667, 0.8333, 0.4745], ["Ga", 0.5, 0.0, 0.4745], ["Ga", 0.6667, 0.3333, 0.4745], ["Ga", 0.8333, 0.6667, 0.4745], ["Ga", 0.8333, 0.1667, 0.4745], ["N", 0.1667, 0.6667, 0.4612], ["N", 0.3333, 1.0, 0.4612], ["N", 0.1667, 0.1667, 0.4612], ["N", 0.3333, 0.5, 0.4612], ["N", 0.5, 0.8333, 0.4612], ["N", 0.5, 0.3333, 0.4612], ["N", 0.6667, 0.6667, 0.4612], ["N", 0.8333, 1.0, 0.4612], ["N", 0.6667, 0.1667, 0.4612], ["N", 0.8333, 0.5, 0.4612], ["N", 0.0, 0.8333, 0.4612], ["N", 1.0, 0.3333, 0.4612], ["Ga", 0.1667, 0.6667, 0.4206], ["Ga", 0.3333, 1.0, 0.4206], ["Ga", 0.1667, 0.1667, 0.4206], ["Ga", 0.3333, 0.5, 0.4206], ["Ga", 0.5, 0.8333, 0.4206], ["Ga", 0.5, 0.3333, 0.4206], ["Ga", 0.6667, 0.6667, 0.4206], ["Ga", 0.8333, 1.0, 0.4206], ["Ga", 0.6667, 0.1667, 0.4206], ["Ga", 0.8333, 0.5, 0.4206], ["Ga", 0.0, 0.8333, 0.4206], ["Ga", 1.0, 0.3333, 0.4206], ["N", 0.0, 0.5, 0.4073], ["N", 0.1667, 0.8333, 0.4073], ["N", 0.0, 0.0, 0.4073], ["N", 0.1667, 0.3333, 0.4073], ["N", 0.3333, 0.6667, 0.4073], ["N", 0.3333, 0.1667, 0.4073], ["N", 0.5, 0.5, 0.4073], ["N", 0.6667, 0.8333, 0.4073], ["N", 0.5, 0.0, 0.4073], ["N", 0.6667, 0.3333, 0.4073], ["N", 0.8333, 0.6667, 0.4073], ["N", 0.8333, 0.1667, 0.4073], ["Ga", 0.0, 0.5, 0.3667], ["Ga", 0.1667, 0.8333, 0.3667], ["Ga", 0.0, 0.0, 0.3667], ["Ga", 0.1667, 0.3333, 0.3667], ["Ga", 0.3333, 0.6667, 0.3667], ["Ga", 0.3333, 0.1667, 0.3667], ["Ga", 0.5, 0.5, 0.3667], ["Ga", 0.6667, 0.8333, 0.3667], ["Ga", 0.5, 0.0, 0.3667], ["Ga", 0.6667, 0.3333, 0.3667], ["Ga", 0.8333, 0.6667, 0.3667], ["Ga", 0.8333, 0.1667, 0.3667], ["N", 0.1667, 0.6667, 0.3534], ["N", 0.3333, 1.0, 0.3534], ["N", 0.1667, 0.1667, 0.3534], ["N", 0.3333, 0.5, 0.3534], ["N", 0.5, 0.8333, 0.3534], ["N", 0.5, 0.3333, 0.3534], ["N", 0.6667, 0.6667, 0.3534], ["N", 0.8333, 1.0, 0.3534], ["N", 0.6667, 0.1667, 0.3534], ["N", 0.8333, 0.5, 0.3534], ["N", 0.0, 0.8333, 0.3534], ["N", 1.0, 0.3333, 0.3534], ["H", 0.3333, 1.0, 0.3322], ["H", 0.1667, 0.1667, 0.3322], ["H", 0.3333, 0.5, 0.3322], ["H", 0.5, 0.8333, 0.3322], ["H", 0.6667, 0.6667, 0.3322], ["H", 0.6667, 0.1667, 0.3322], ["H", 0.8333, 0.5, 0.3322], ["H", 0.0, 0.8333, 0.3322], ["H", 1.0, 0.3333, 0.3322], ["Ga", 0.9978, 0.5016, 0.0002], ["Ga", 0.1662, 0.8293, 0.0017], ["Ga", 0.0068, 0.0021, 0.0006], ["Ga", 0.1804, 0.3405, 0.0002], ["Ga", 0.3304, 0.6645, 0.0023], ["Ga", 0.3333, 0.164, 0.9995], ["Ga", 0.4892, 0.493, 0.9931], ["Ga", 0.6679, 0.8376, 0.9984], ["Ga", 0.5018, 0.0029, 0.0004], ["Ga", 0.6681, 0.3328, 0.0023], ["Ga", 0.8354, 0.6722, 0.0018], ["Ga", 0.8366, 0.1702, 0.9974], ["N", 0.1645, 0.6659, 0.0146], ["N", 0.3331, 0.9979, 0.0134], ["N", 0.1708, 0.1691, 0.0131], ["N", 0.3403, 0.508, 0.0157], ["N", 0.5004, 0.8353, 0.0123], ["N", 0.4972, 0.3335, 0.0116], ["N", 0.6615, 0.6661, 0.0109], ["N", 0.8384, 0.0035, 0.0121], ["N", 0.6703, 0.1668, 0.0137], ["N", 0.8332, 0.5031, 0.0144], ["N", 0.0032, 0.8346, 0.0143], ["N", 0.0048, 0.3353, 0.0114], ["Ga", 0.1663, 0.6663, 0.0546], ["Ga", 0.3336, 0.0, 0.054], ["Ga", 0.1675, 0.1674, 0.0538], ["Ga", 0.3353, 0.5011, 0.0546], ["Ga", 0.5004, 0.8335, 0.0535], ["Ga", 0.4988, 0.3348, 0.0529], ["Ga", 0.6635, 0.6655, 0.0524], ["Ga", 0.8338, 0.0007, 0.0531], ["Ga", 0.6676, 0.1665, 0.0539], ["Ga", 0.8337, 0.5008, 0.0544], ["Ga", 0.0002, 0.8332, 0.0545], ["Ga", 0.0007, 0.3332, 0.0529], ["N", 0.0, 0.5, 0.0672], ["N", 0.1667, 0.8333, 0.0672], ["N", 0.0, 0.0, 0.0672], ["N", 0.1667, 0.3333, 0.0672], ["N", 0.3333, 0.6667, 0.0672], ["N", 0.3333, 0.1667, 0.0672], ["N", 0.5, 0.5, 0.0672], ["N", 0.6667, 0.8333, 0.0672], ["N", 0.5, 0.0, 0.0672], ["N", 0.6667, 0.3333, 0.0672], ["N", 0.8333, 0.6667, 0.0672], ["N", 0.8333, 0.1667, 0.0672], ["Ga", 0.0, 0.5, 0.1078], ["Ga", 0.1667, 0.8333, 0.1078], ["Ga", 0.0, 0.0, 0.1078], ["Ga", 0.1667, 0.3333, 0.1078], ["Ga", 0.3333, 0.6667, 0.1078], ["Ga", 0.3333, 0.1667, 0.1078], ["Ga", 0.5, 0.5, 0.1078], ["Ga", 0.6667, 0.8333, 0.1078], ["Ga", 0.5, 0.0, 0.1078], ["Ga", 0.6667, 0.3333, 0.1078], ["Ga", 0.8333, 0.6667, 0.1078], ["Ga", 0.8333, 0.1667, 0.1078], ["N", 0.1667, 0.6667, 0.1211], ["N", 0.3333, 1.0, 0.1211], ["N", 0.1667, 0.1667, 0.1211], ["N", 0.3333, 0.5, 0.1211], ["N", 0.5, 0.8333, 0.1211], ["N", 0.5, 0.3333, 0.1211], ["N", 0.6667, 0.6667, 0.1211], ["N", 0.8333, 1.0, 0.1211], ["N", 0.6667, 0.1667, 0.1211], ["N", 0.8333, 0.5, 0.1211], ["N", 0.0, 0.8333, 0.1211], ["N", 1.0, 0.3333, 0.1211], ["Ga", 0.1667, 0.6667, 0.1617], ["Ga", 0.3333, 1.0, 0.1617], ["Ga", 0.1667, 0.1667, 0.1617], ["Ga", 0.3333, 0.5, 0.1617], ["Ga", 0.5, 0.8333, 0.1617], ["Ga", 0.5, 0.3333, 0.1617], ["Ga", 0.6667, 0.6667, 0.1617], ["Ga", 0.8333, 1.0, 0.1617], ["Ga", 0.6667, 0.1667, 0.1617], ["Ga", 0.8333, 0.5, 0.1617], ["Ga", 0.0, 0.8333, 0.1617], ["Ga", 1.0, 0.3333, 0.1617], ["N", 0.0, 0.5, 0.175], ["N", 0.1667, 0.8333, 0.175], ["N", 0.0, 0.0, 0.175], ["N", 0.1667, 0.3333, 0.175], ["N", 0.3333, 0.6667, 0.175], ["N", 0.3333, 0.1667, 0.175], ["N", 0.5, 0.5, 0.175], ["N", 0.6667, 0.8333, 0.175], ["N", 0.5, 0.0, 0.175], ["N", 0.6667, 0.3333, 0.175], ["N", 0.8333, 0.6667, 0.175], ["N", 0.8333, 0.1667, 0.175], ["Ga", 0.0, 0.5, 0.2156], ["Ga", 0.1667, 0.8333, 0.2156], ["Ga", 0.0, 0.0, 0.2156], ["Ga", 0.1667, 0.3333, 0.2156], ["Ga", 0.3333, 0.6667, 0.2156], ["Ga", 0.3333, 0.1667, 0.2156], ["Ga", 0.5, 0.5, 0.2156], ["Ga", 0.6667, 0.8333, 0.2156], ["Ga", 0.5, 0.0, 0.2156], ["Ga", 0.6667, 0.3333, 0.2156], ["Ga", 0.8333, 0.6667, 0.2156], ["Ga", 0.8333, 0.1667, 0.2156], ["N", 0.1667, 0.6667, 0.2289], ["N", 0.3333, 1.0, 0.2289], ["N", 0.1667, 0.1667, 0.2289], ["N", 0.3333, 0.5, 0.2289], ["N", 0.5, 0.8333, 0.2289], ["N", 0.5, 0.3333, 0.2289], ["N", 0.6667, 0.6667, 0.2289], ["N", 0.8333, 1.0, 0.2289], ["N", 0.6667, 0.1667, 0.2289], ["N", 0.8333, 0.5, 0.2289], ["N", 0.0, 0.8333, 0.2289], ["N", 1.0, 0.3333, 0.2289], ["H", 0.3333, 1.0, 0.2501], ["H", 0.1667, 0.1667, 0.2501], ["H", 0.3333, 0.5, 0.2501], ["H", 0.5, 0.8333, 0.2501], ["H", 0.6667, 0.6667, 0.2501], ["H", 0.6667, 0.1667, 0.2501], ["H", 0.8333, 0.5, 0.2501], ["H", 0.0, 0.8333, 0.2501], ["H", 1.0, 0.3333, 0.2501], ["O", 0.8787, 0.3361, 0.9123], ["O", 0.6957, 0.7194, 0.903], ["O", 0.8107, 0.8428, 0.8122], ["Ge", 0.3348, 0.6635, 0.853], ["Er", 0.5326, 0.4614, 0.9036], ["Ge", 0.4715, 0.1243, 0.936], ["O", 0.5172, 0.0117, 0.7207], ["O", 0.6597, 0.4786, 0.7234], ["Ge", 0.248, 0.1345, 0.7343], ["O", 0.1891, 0.3258, 0.8007], ["O", 0.0074, 0.2748, 0.7551], ["O", 0.0623, 0.9248, 0.9144], ["Er", 0.5753, 0.3074, 0.697], ["Er", 0.1674, 0.8722, 0.8815], ["O", 0.3468, 0.682, 0.8167], ["O", 0.3666, 0.2272, 0.8192], ["O", 0.1672, 0.331, 0.6221], ["Ge", 0.924, 0.5426, 0.794], ["O", 0.5817, 0.3653, 0.8599], ["O", 0.1666, 0.8118, 0.961], ["O", 0.3356, 0.3289, 0.8721], ["O", 0.6126, 0.1181, 0.9171], ["O", 0.4449, 0.9906, 0.6223], ["O", 0.06, 0.7615, 0.6633], ["Ge", 0.216, 0.3833, 0.8852], ["O", 0.9112, 0.229, 0.8133], ["O", 0.5163, 0.0179, 0.9616], ["Er", 0.8541, 0.8607, 0.934], ["Er", 0.8438, 0.9949, 0.6482], ["Er", 0.8421, 0.3335, 0.6466], ["O", 0.6571, 0.8335, 0.6213], ["O", 0.3114, 0.159, 0.6192], ["O", 0.3486, 0.8235, 0.7652], ["Ge", 0.1308, 0.6437, 0.9435], ["O", 0.3252, 0.1125, 0.9613], ["O", 0.8079, 0.1628, 0.9591], ["Ge", 0.9018, 0.495, 0.9024], ["Ge", 0.7339, 0.3591, 0.8473], ["Er", 0.0594, 0.6228, 0.6918], ["O", 0.2418, 0.9701, 0.7309], ["O", 0.1735, 0.544, 0.9205], ["O", 0.0372, 0.9811, 0.9633], ["Ge", 0.0383, 0.332, 0.7906], ["Ge", 0.4504, 0.8093, 0.7916], ["Er", 0.2622, 0.2564, 0.6583], ["O", 0.0582, 0.0631, 0.7313], ["O", 0.1991, 0.4916, 0.8606], ["O", 0.0501, 0.1004, 0.6705], ["O", 0.9853, 0.5268, 0.9628], ["O", 0.5413, 0.8659, 0.9138], ["O", 0.3186, 0.6446, 0.6226], ["O", 0.7568, 0.5084, 0.9154], ["O", 0.5566, 0.5364, 0.6226], ["Ge", 0.1751, 0.481, 0.6398], ["Ge", 0.964, 0.7935, 0.6368], ["O", 0.6837, 0.3447, 0.9644], ["O", 0.8155, 0.0702, 0.7136], ["Ge", 0.2434, 0.4649, 0.9445], ["O", 0.8646, 0.5171, 0.76], ["O", 0.3422, 0.2379, 0.7069], ["O", 0.8751, 0.4885, 0.8665], ["O", 0.6871, 0.8754, 0.9601], ["Ge", 0.2276, 0.1912, 0.7974], ["Ge", 0.6038, 0.7934, 0.8887], ["O", 0.8456, 0.6416, 0.6187], ["Ge", 0.7386, 0.8202, 0.7777], ["Ge", 0.943, 0.2306, 0.926], ["Ge", 0.6531, 0.0333, 0.6976], ["Er", 0.502, 0.6907, 0.6488], ["O", 0.4722, 0.6504, 0.8698], ["O", 0.0319, 0.8753, 0.8511], ["O", 0.2593, 0.7475, 0.7088], ["O", 0.8665, 0.82, 0.6644], ["O", 0.9512, 0.7062, 0.7158], ["O", 0.3176, 0.9763, 0.9194], ["Ge", 0.7217, 0.506, 0.9515], ["Ge", 0.8105, 0.6079, 0.7377], ["O", 0.2787, 0.6265, 0.9646], ["O", 0.8421, 0.6799, 0.9625], ["O", 0.1501, 0.8603, 0.6173], ["O", 0.3133, 0.4894, 0.6624], ["O", 0.6794, 0.3452, 0.6189], ["O", 0.0584, 0.5006, 0.7931], ["Ge", 0.1752, 0.9672, 0.9436], ["O", 0.0574, 0.247, 0.8956], ["O", 0.6942, 0.1943, 0.6824], ["O", 0.6831, 0.1831, 0.8509], ["O", 0.9629, 0.9411, 0.6183], ["O", 0.3342, 0.452, 0.9145], ["O", 0.5581, 0.7451, 0.7778], ["O", 0.8181, 0.9996, 0.7693], ["O", 0.568, 0.5162, 0.9535], ["Ge", 0.3442, 0.8837, 0.7314], ["O", 0.0422, 0.6651, 0.9111], ["O", 0.7613, 0.4654, 0.6671], ["O", 0.834, 0.1611, 0.6229], ["O", 0.0502, 0.4491, 0.6684], ["O", 0.3118, 0.2146, 0.7657], ["O", 0.3596, 0.0714, 0.8657], ["Er", 0.0561, 0.9276, 0.6906], ["O", 0.0786, 0.3062, 0.9511], ["Ge", 0.9261, 0.1044, 0.7419], ["Ge", 0.3023, 0.0047, 0.6337], ["Er", 0.7486, 0.0448, 0.8267], ["O", 0.2666, 0.0329, 0.6673], ["O", 0.8282, 0.045, 0.9187], ["Ge", 0.6444, 0.4565, 0.6401], ["O", 0.5576, 0.9665, 0.8072], ["O", 0.7954, 0.7391, 0.7556], ["O", 0.3226, 0.8021, 0.8679], ["O", 0.313, 0.3955, 0.9698], ["O", 0.7756, 0.4287, 0.8139], ["O", 0.6282, 0.9001, 0.6749], ["O", 0.485, 0.2685, 0.9186], ["Er", 0.5216, 0.0138, 0.8786], ["Ge", 0.4014, 0.2354, 0.8541], ["O", 0.0261, 0.4809, 0.6193], ["Ge", 0.6624, 0.0081, 0.94], ["Ge", 0.9828, 0.8604, 0.8172], ["O", 0.0865, 0.0191, 0.7988], ["O", 0.4952, 0.3497, 0.6611], ["O", 0.992, 0.7202, 0.8023], ["O", 0.6605, 0.9291, 0.8644]]}, "definitions": "The barrier for holes is the channel's valence edge less the insulator's, and that for electrons is the insulator's conduction edge less the channel's. By our own rule, the glass's valence edge passes over one filled level for every 20 anions, which in oxides usually puts it 0.2 to 0.7 eV under the highest, and with nitrogen can put it further. Its conduction edge passes over up to as many empty levels that are spread over fewer than ten atoms.", "run_times": ["r²SCAN and HSE06 on the channel's crystal in our DFT code (4 atoms): 11 s on 16 vCPUs (Intel Xeon).", "melt, quench and vibrations of the glass with PET-MAD, 6 runs (114 atoms): 1,905 to 2,795 s each on 4 vCPUs (AMD EPYC).", "r²SCAN relaxation of the glass in our DFT code, 6 runs (114 atoms): 158 to 923 s each on 16 vCPUs (AMD EPYC, Intel Xeon).", "levels of the glass in our DFT code, once with HSE06 and twice with dielectric-dependent PBE0, 6 runs (114 atoms): 340 to 651 s each on 16 vCPUs (AMD EPYC, Intel Xeon).", "melt and quench of the insulator on the channel with PET-MAD, 10 runs (291 atoms): 856 to 1,694 s each on 16 vCPUs (AMD EPYC, Intel Xeon).", "r²SCAN relaxation of the stack in our DFT code, 10 runs (381 atoms): 420 to 1,597 s each on 16 vCPUs (AMD EPYC, Intel Xeon)."]}